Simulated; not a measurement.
{"formula": "LiNO3", "space_group": "R-3c", "property": "the cohesive energy, and the share of it that comes from correlation", "method": {"name": "AFQMC on cohesion, starting from the crystal as relaxed in r²SCAN", "program": "Our DFT code; VASP 6.6.1", "as_run": ["Our DFT code calculated the energy by auxiliary-field quantum Monte Carlo (AFQMC) for the structure that r²SCAN relaxed, in a supercell of 10 atoms at one k-point, with a basis made from PBEsol's orbitals. VASP carried it to the infinite crystal by the random-phase approximation (RPA) on Hartree–Fock orbitals."], "by_quantity": ["cohesive energy: AFQMC"], "in_general": "Auxiliary-field quantum Monte Carlo (AFQMC), without a constraint, in a supercell of up to 168 electrons, carried to the infinite crystal by Hartree–Fock and the random-phase approximation (RPA). It leaves out vibrations and spin–orbit coupling. Our DFT code does the random walk, with harder atomic datasets than a ground state's, at their own cutoff. VASP gives Hartree–Fock and the RPA. Our own scripts choose the supercells, extrapolate in the basis and the k-mesh, and add the parts.", "caveats": ["The error is judged from tests against measurements, the walk's noise and the supercell's shape."]}, "notes": ["Our DFT code calculated the energy by auxiliary-field quantum Monte Carlo (AFQMC) for the structure that r²SCAN relaxed, in a supercell of 10 atoms at one k-point, with a basis made from PBEsol's orbitals. VASP carried it to the infinite crystal by the random-phase approximation (RPA) on Hartree–Fock orbitals."], "caution": "Some of these results are doubtful; see the notes after them.", "structure": {"cell": {"a": 4.676, "c": 14.959}, "sites": [["Li", "6b", 0, 0, 0], ["N", "6a", 0, 0, 0.25], ["O", "18e", 0.2675, 0, 0.25]], "relaxed_in": "r²SCAN", "starting_structure": "a calculated one from the Materials Project"}, "values": {"cohesive_energy_by_AFQMC_in_eV_per_atom": 3.92, "correction_by_AFQMC_to_the_cohesive_energy_in_eV_per_atom": -0.09, "share_of_the_cohesive_energy_that_comes_from_correlation_in_%": 58}, "notes_on_the_results": {"notes": ["Cohesive energy by AFQMC: 3.92 ± 0.08 eV per atom, from free atoms that are calculated in the same way, without zero-point motion.", "r²SCAN itself gives 4.01 eV per atom, so the correction by AFQMC is −0.09 ± 0.08.", "That correction is under twice its error, so it doesn't quite settle whether the two methods disagree.", "On the same structure, Hartree–Fock gives 1.66 eV per atom, and with the RPA's correlation on its orbitals it gives 3.38. The walk adds 0.54 to that, since at a complete basis the RPA overstates the free atoms' correlation more than the crystal's. So correlation gives 58 ± 1% of the cohesive energy.", "The error is judged from tests against measurements, the walk's noise and the supercell's shape. Much of it cancels between two forms of one formula, whose corrections have differed by about 0.02 eV per atom in our runs. The walk had 156 orbitals, and was carried to a complete basis by walking with more for each electron in the same cell. The last part of that way is by a rule that we fitted on smaller crystals and free atoms. It adds 0.37 eV per atom to the walk's correction of the crystal's energy by the RPA, which the free atoms' calculated part largely cancels."], "on_the_method": {"uncertainty_of_the_calculation": {"cohesive energy": "0.08 eV per atom"}}}, "run_times": {"this_calculation": ["Our DFT code, PBEsol ground state (10 atoms, 48 k-points): 2 s on 4 vCPUs (AMD EPYC).", "Our DFT code, free-projection AFQMC energy with its PBEsol orbitals (10 atoms, 1 k-point, 48 correlated electrons, 156 orbitals, statistical error of 0.8 meV per atom): 6.9 min on 16 vCPUs (Intel Xeon).", "Our DFT code, free-projection AFQMC energy with its PBEsol orbitals (10 atoms, 1 k-point, 48 correlated electrons, 288 orbitals, statistical error of 1.1 meV per atom): 17 min on 32 vCPUs (Intel Xeon)."]}}